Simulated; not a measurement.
{"formula": "Hf3CoCu2Al3", "space_group": "P-62m", "property": "electric field gradients and quadrupole couplings", "method": {"name": "r²SCAN", "program": "dft", "known_error": "In our tests on 74 crystals, 83 quadrupole couplings of various elements lay typically 10% from the measured ones, and within 25% four times in five, though small ones can be far off."}, "notes": ["The gradients are for atoms at rest. Vzz is the tensor's principal value of largest size. A coupling is the size of eQVzz/h, for the isotope's tabulated quadrupole moment Q (Stone, IAEA, INDC(NDS)-0833, 2021).", "Spin–orbit coupling is left out, which can move the gradients at and beside Hf. In our tests it moved some heavy elements' by next to nothing, and Bi's in Bi₂Se₃ by over half."], "caution": "Some of these results are doubtful; see the notes after them.", "values": {"sites": {"Hf": {"Vzz_1e21_V_per_m2": -13.5, "asymmetry": 0.23, "isotope": "177Hf", "quadrupole_coupling_size_MHz": 1102, "highest_NQR_line_MHz": 235}, "Co": {"Vzz_1e21_V_per_m2": -2.88, "asymmetry": 0.0, "isotope": "59Co", "quadrupole_coupling_size_MHz": 29.3, "highest_NQR_line_MHz": 6.28}, "Cu": {"Vzz_1e21_V_per_m2": -4.18, "asymmetry": 0.0, "Vzz_axis": "along c", "isotope": "63Cu", "quadrupole_coupling_size_MHz": 22.2, "highest_NQR_line_MHz": 11.1}, "Al": {"Vzz_1e21_V_per_m2": -0.97, "asymmetry": 0.06, "isotope": "27Al", "quadrupole_coupling_size_MHz": 3.43, "highest_NQR_line_MHz": 1.03}}}, "structure": {"cell": {"a": 6.402, "c": 4.002}, "sites": [["Hf", "3f", 0.4081, 0, 0], ["Co", "1a", 0, 0, 0], ["Cu", "2d", "1/3", "2/3", 0.5], ["Al", "3g", 0.7586, 0, 0.5]], "relaxed_in": "r²SCAN", "starting_structure": "a guess, made by putting other elements into another crystal's structure, and relaxing or resizing it with learned potentials"}, "ground_state": {"method": "r²SCAN", "program": "dft", "energy_above_hull_meV_per_atom": 0, "magnetic_order": "none"}, "notes_on_the_results": {"notes": ["By Löwdin's projections, Cu's d orbitals hold 9.61 electrons, and dxy + dx²−y² − (dxz + dyz)/2 − dz² is 0.00, with z along the axis of Vzz. These counts move charge from anions to cations, so they compare only between sites with like neighbours, and to about 0.03 electron. A positive imbalance makes Vzz more positive, but uneven p orbitals, which aren't counted, often outweigh it.", "At Hf, Co and Al, a coarser mesh of k-points may change the gradient by up to a quarter, or by 0.04 × 10²¹ V/m² where it is small."]}, "run_times": {"this_property": ["r²SCAN single point with electric field gradients (9 atoms, 3,380 k-points): 32 s on 16 vCPUs (AMD EPYC).", "r²SCAN single point with electric field gradients (9 atoms, 1,600 k-points): 38 s on 4 vCPUs (AMD EPYC).", "r²SCAN single point (9 atoms, 768 k-points): 49 s on 4 vCPUs (AMD EPYC).", "Together these used 14 vCPU-minutes."]}}